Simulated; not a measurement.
{"formula": "SrGaMoO5", "space_group": "C2/c", "property": "surface energy and band edges", "of": {"face": "(1 1 -1)", "terminations": ["O, with O at 0.31 Å and Ga at 0.73 Å beneath it as cut", "O, with 2 O at 0.31 Å beneath it as cut"]}, "method": {"name": "r²SCAN+U (U = 2.7 eV on Mo) on a slab", "program": "dft"}, "notes": ["The cut parts a slightly buckled plane of atoms, and a face that ends in the whole plane can have very different values.", "The cut breaks 7.0 Sr–O (2.55 to 2.63 Å), 4.7 Ga–O (1.83 to 1.85 Å) and 2.3 Mo–O (1.94 Å) bonds per nm², for the two new faces together.", "The slab's two sides differ, so its energy and stress are their means, and any pair of numbers is in the order of the terminations.", "With a U, the d or f electrons at a face may have several states, and no other was sought.", "The slab is bare and stoichiometric. A learned potential (PET-OMat) chose its cut.", "The remaining notes are on the crystal's structure and ground state.", "The gap in r²SCAN+U may be too narrow, but a U on Mo or W can also open a gap in a crystal that is really a metal.", "r²SCAN+U can choose the wrong magnetic order, or give one to a crystal that really has none.", "A U can give moments to a compound with one d electron that really has none, as it does the metal SrVO₃, and VO₂, whose ions really pair."], "caution": "Some of these results are doubtful; see the notes after them.", "structure": {"cell": {"a": 6.893, "b": 9.213, "c": 7.486, "beta": 114.72}, "sites": [["Sr", "4e", 0, 0.326, 0.25], ["Ga", "4e", 0, 0.6903, 0.25], ["Mo", "4a", 0, 0, 0], ["O", "4e", 0, 0.0563, 0.25], ["O", "8f", 0.0946, 0.2046, 0.5946], ["O", "8f", 0.2049, 0.4405, 0.9069]], "relaxed_in": "r²SCAN+U (U = 2.7 eV on Mo)", "starting_structure": "a calculated one from the Alexandria database", "slab": {"atoms": 128, "thickness_A": 20.2, "surface_cell": {"a": 7.77, "b": 11.51, "gamma": 106.9}}}, "values": {"mean_surface_energy_J_per_m2": null, "ionisation_energy_eV": null, "electron_affinity_eV": null}, "ground_state": {"method": "r²SCAN+U", "program": "dft", "energy_above_hull_meV_per_atom": 66, "magnetic_order": "antiferromagnetic"}, "notes_on_the_results": {"notes": ["As cut, the slab has an electric field inside, from a polar cut or from charge that passes between its sides, and it wasn't relaxed. Another termination of this face needn't have one. Such a field tilts a slab's levels, and makes its energy depend on its thickness. So its figures are unreliable, and none is given as a value."], "on_the_method": {"known_error": "None applies, since it gives no value."}}, "run_times": {"this_property": ["The learned potential PET-OMat, first guess at the structure, which DFT may not use (32 atoms): 12 s on 4 vCPUs (AMD EPYC).", "The learned potential PET-OMat, screening and relaxations of candidate slabs, 5 runs: from 96 s (at most 96 atoms, 1 face) to 13 min (at most 96 atoms, 12 faces) on 16 vCPUs, summing to 30 min.", "r²SCAN+U relaxation in a fixed cell, 8 runs (spin-polarised): from 64 s (32 atoms, 30 k-points, 11 steps) to 8.9 min (96 atoms, 6 k-points, cell with vacuum, 9 steps) on 16 vCPUs, summing to 32 min.", "r²SCAN+U single point, 12 runs (spin-polarised): from 16 s (32 atoms, 30 k-points) to 12 min (128 atoms, 6 k-points, cell with vacuum) on 16 vCPUs (Intel Xeon), summing to 39 min.", "r²SCAN+U single point (128 atoms, 35 k-points, spin-polarised, cell with vacuum): 31 min on 32 vCPUs (Intel Xeon).", "r²SCAN+U single point with band energies, 2 runs (spin-polarised): 14 s (32 atoms, 3×3×3 k-mesh, bands at 1 k-point) and 6.0 min (96 atoms, 6 k-points, bands at 17 k-points, cell with vacuum) on 16 vCPUs (Intel Xeon).", "HSE06 single point with band energies (32 atoms, 3×3×3 k-mesh, bands at 4 k-points, spin-polarised): 4.8 min on 16 vCPUs (Intel Xeon).", "HSE06 single point with band energies (32 atoms, 3×3×3 k-mesh, bands at 4 k-points, spin-polarised): 61 s on 32 vCPUs (Intel Xeon).", "PBEsol+U single point, 2 runs (32 atoms, 8 k-points, spin-polarised): 15 to 17 s each on 4 vCPUs (AMD EPYC).", "PBEsol+U search for the lowest filling of the orbitals (32 atoms, 8 k-points, spin-polarised, light settings): 2.4 min on 4 vCPUs (AMD EPYC).", "HSE06 single point (64 atoms, 4 k-points, spin-polarised, cell with vacuum): 67 min on 32 vCPUs (Intel Xeon).", "Together these used 83 vCPU-hours.", "These runs were for 4 cuts of its faces together."]}}